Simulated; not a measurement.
{"formula": "CsAu3S2", "space_group": "P-3m1", "property": "electric field gradients and quadrupole couplings", "method": {"name": "r²SCAN+rVV10", "program": "dft", "known_error": "These runs use's own PAW data, which differ from the ground state's."}, "notes": ["The gradients are for atoms at rest. Vzz is the tensor's principal value of largest size. A coupling is the size of eQVzz/h, for the isotope's tabulated quadrupole moment Q (Stone, IAEA, INDC(NDS)-0833, 2021).", "Spin–orbit coupling is left out, which can move the gradients at and beside Au. In our tests it moved some heavy elements' by next to nothing, and Bi's in Bi₂Se₃ by over half.", "The remaining notes are on the crystal's structure and ground state.", "The gap in r²SCAN+rVV10 is typically 20 to 30% too narrow, by our tests.", "With spin–orbit coupling a gap in r²SCAN+rVV10 is usually too narrow, so it needn't be nearer the real one than the gap without."], "caution": "The crystal's structure or ground state is in some doubt; see the notes after the results.", "structure": {"cell": {"a": 6.218, "c": 4.984}, "sites": [["Cs", "1a", 0, 0, 0], ["Au", "3f", 0.5, 0, 0.5], ["S", "2d", "1/3", "2/3", 0.2021]], "relaxed_in": "r²SCAN+rVV10", "starting_structure": "a measured one from the Crystallography Open Database"}, "values": {"sites": {"Cs": {"Vzz_1e21_V_per_m2": 4.49, "asymmetry": 0.0, "isotope": "133Cs", "quadrupole_coupling_size_MHz": 0.372, "highest_NQR_line_MHz": 0.08}, "Au": {"Vzz_1e21_V_per_m2": -47.0, "asymmetry": 0.14, "Vzz_axis": "towards a neighbouring S", "isotope": "197Au", "quadrupole_coupling_size_MHz": 622, "highest_NQR_line_MHz": 312}, "S": {"Vzz_1e21_V_per_m2": -0.092, "asymmetry": 0.0, "isotope": "33S", "quadrupole_coupling_size_MHz": 0.155, "highest_NQR_line_MHz": 0.077}}}, "ground_state": {"method": "r²SCAN+rVV10", "program": "dft", "energy_above_hull_meV_per_atom": 0, "magnetic_order": "none"}, "notes_on_the_results": {"notes": ["Among the atoms of Au, Vzz lies along 3 different directions.", "By Löwdin's projections in the DFT code, Au's d orbitals hold 9.67 electrons, and dxy + dx²−y² − (dxz + dyz)/2 − dz² is +0.23, with z along the axis of Vzz. These counts move charge from anions to cations, so they compare only between sites with like neighbours, and to about 0.03 electron. A positive imbalance makes Vzz more positive, but uneven p orbitals, which aren't counted, often outweigh it.", "The gradient at Au is less sure than the known error says. Those of linear gold(I) were 11 to 38% too small, and those of square-planar gold(III) up to 1.9 mm/s off, most of all where the measured one is near zero.", "The remaining notes are on the crystal's structure and ground state.", "Learned potentials relaxed some other structures of this formula and put them higher, and DFT didn't calculate them, so one may still be lower."]}, "run_times": {"this_property": ["r²SCAN+rVV10 single point with electric field gradients (6 atoms, 252 k-points): 15 s on 4 vCPUs (Intel Xeon).", "r²SCAN+rVV10 single point (6 atoms, 252 k-points): 11 s on 4 vCPUs (AMD EPYC).", "Together these used 1.7 vCPU-minutes."]}}